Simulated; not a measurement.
{"formula": "Ti6Ni5Ru", "space_group": "C2/m", "property": "electric field gradients and quadrupole couplings", "method": {"name": "r²SCAN", "program": "our DFT code", "known_error": "In our tests on 74 crystals, none a known magnet or with a U, 83 quadrupole couplings lay typically 10% from the measured ones, but small ones can be far off, and in four salts with nearly degenerate d orbitals Fe's Mössbauer splittings were mostly 1.6 to 3 times too large."}, "notes": ["The gradients are for atoms at rest. Vzz is the tensor's principal value of largest size. A coupling is the size of eQVzz/h, for the isotope's tabulated quadrupole moment Q (Stone, IAEA, INDC(NDS)-0833, 2021). A site's number counts its element's sites in the structure's order.", "The gradients are those of the magnetic state, whose order, uneven filling of the orbitals or slight distortion can give a site a gradient or an asymmetry that the structure's symmetry forbids. Where it makes a site's atoms differ, the largest is given. An NQR line leaves out the hyperfine field of that order, which would split it.", "The remaining notes are on the crystal's structure and ground state.", "r²SCAN can give a metal moments that are too large, or that the real one lacks, and can choose the wrong order."], "caution": "Some of these results are doubtful; see the notes after them.", "values": {"sites": {"Ti1": {"Vzz_1e21_V_per_m2": 0.7, "asymmetry": 0.77, "Vzz_axis": "at 45° to its shortest bond (to Ni)", "isotope": "49Ti", "quadrupole_coupling_size_MHz": 4.16, "highest_NQR_line_MHz": 0.833}, "Ti2": {"Vzz_1e21_V_per_m2": 1.07, "asymmetry": 0.83, "Vzz_axis": "at 81° to its shortest bond (to Ni)", "isotope": "49Ti", "quadrupole_coupling_size_MHz": 6.42, "highest_NQR_line_MHz": 1.27}, "Ni1": {"Vzz_1e21_V_per_m2": -1.39, "asymmetry": 0.33, "isotope": "61Ni", "quadrupole_coupling_size_MHz": 5.46, "highest_NQR_line_MHz": 2.78}, "Ni2": {"Vzz_1e21_V_per_m2": -1.76, "asymmetry": 0.48, "isotope": "61Ni", "quadrupole_coupling_size_MHz": 6.89, "highest_NQR_line_MHz": 3.58}, "Ni3": {"Vzz_1e21_V_per_m2": -1.74, "asymmetry": 0.28, "isotope": "61Ni", "quadrupole_coupling_size_MHz": 6.81, "highest_NQR_line_MHz": 3.45}, "Ru": {"Vzz_1e21_V_per_m2": -4.05, "asymmetry": 0.12, "isotope": "101Ru", "quadrupole_coupling_size_MHz": 45.1, "highest_NQR_line_MHz": 13.5}}}, "structure": {"cell": {"a": 13.144, "b": 5.949, "c": 4.31, "beta": 104.95}, "sites": [["Ti", "4g", 0, 0.2471, 0], ["Ti", "8j", 0.1732, 0.2497, 0.6445], ["Ni", "2c", 0, 0, 0.5], ["Ni", "4i", 0.1576, 0, 0.0975], ["Ni", "4i", 0.3424, 0, 0.8884], ["Ru", "2d", 0, 0.5, 0.5]], "relaxed_in": "r²SCAN", "starting_structure": "a calculated one from the Alexandria database"}, "ground_state": {"method": "r²SCAN", "program": "our DFT code", "energy_above_hull_meV_per_atom": 53, "magnetic_order": "antiferromagnetic"}, "notes_on_the_results": {"notes": ["At Ti1, a coarser mesh of k-points changes the gradient by 6%.", "The gradient at Ni1, Ni2 and Ni3 is less sure than the known error says. In our repeats of gradients over 0.3 × 10²¹ V/m² that passed our other checks, our DFT code's and VASP's sizes differed by over a quarter at 17 of 48 sites of Ni and 12 of 44 of Ir, against 4% of all others.", "At Ni1, Ni2, Ni3 and Ru, a coarser mesh of k-points may change the gradient by up to a quarter, or by 0.04 × 10²¹ V/m² where it is small.", "Where the asymmetry is near 1, Vzz's sign and axis say little.", "The remaining notes are on the crystal's structure and ground state.", "The crystal's relaxation began in space group Immm with 12 atoms in the primitive cell, and didn't keep that symmetry.", "Against the structure on which the magnetic orders were first compared, the lowest one's relaxation strains the crystal by up to 8.0% and shifts atoms by up to 0.35 Å."]}, "run_times": {"this_property": ["Our DFT code, r²SCAN single point with electric field gradients, 2 runs (24 atoms, spin-polarised): 73 s (288 k-points) and 2.5 min (576 k-points) on 16 vCPUs (AMD EPYC)."]}}